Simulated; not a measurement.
{"formula": "ZnSe", "space_group": "P6_3mc", "property": "spin–orbit splittings at the band edges", "method": {"name": "r²SCAN with spin–orbit coupling", "program": "dft", "known_error": "In our tests on 11 semiconductors with no atom heavier than tellurium, r²SCAN's split-off energies were typically 5% under the measured ones (in Carrier and Wei, arXiv:cond-mat/0403409), while its gaps are usually too narrow, and its spin splittings have had only one test against measurement (Sakano et al., arXiv:1205.3005)."}, "notes": ["The bands, and so the gap, were made self-consistent with spin–orbit coupling, with no atom moved.", "The remaining notes are on the crystal's structure and ground state.", "A crystal with this formula and space group has been made, but this one began from another, predicted structure, and needn't have the same arrangement of atoms.", "The gap in r²SCAN is typically 20 to 30% too narrow, by our tests."], "caution": "Some of these results are doubtful; see the notes after them.", "structure": {"cell": {"a": 4.005, "c": 19.65}, "sites": [["Zn", "2a", 0, 0, 0], ["Zn", "2b", "1/3", "2/3", 0.1669], ["Zn", "2b", "1/3", "2/3", 0.8333], ["Se", "2a", 0, 0, 0.1251], ["Se", "2b", "1/3", "2/3", 0.2917], ["Se", "2b", "1/3", "2/3", 0.9581]], "relaxed_in": "r²SCAN", "starting_structure": "a calculated one from the Alexandria database"}, "values": {"r²SCAN_gap_without_the_coupling_eV": 1.88, "r²SCAN_gap_with_the_coupling_eV": 1.76, "valence_top_at": "Γ", "conduction_bottom_at": "Γ", "valence_spin_splitting_meV": 0, "valence_spin_splitting_coefficient_α_eV_Å": "under 0.05", "conduction_spin_splitting_meV": 0, "conduction_spin_splitting_coefficient_α_eV_Å": "under 0.05"}, "measured": ["Measured on ZnSe (zincblende, F-43m): band gap 2.67 eV.", "Measured on ZnSe (F-43m): band gap 2.67 eV (300 K, direct)."], "ground_state": {"method": "r²SCAN", "program": "dft", "energy_above_hull_meV_per_atom": 0, "magnetic_order": "none"}, "notes_on_the_results": {"notes": ["Without the coupling, the valence edge at Γ has three levels within 29 meV. With it, the second pair of levels there lies 19 meV lower than the first, and the third 250 meV lower. The closest fit to one threefold level has a split-off energy of 239 meV. That doesn't count as a value, since without the coupling another level lies only 217 meV beyond them, and may be among those pairs.", "Without the coupling, the conduction edge isn't a threefold level that lies clear of the other bands, so it gets no split-off energy.", "Spins at the valence edge: the band's two branches lie within 1 meV of each other. Near Γ they have no splitting that is linear in k, or one with a coefficient under 0.05 eV Å.", "Spins at the conduction edge: the band's two branches lie within 1 meV of each other. Near Γ they have no splitting that is linear in k, or one with a coefficient under 0.05 eV Å."]}, "run_times": {"this_property": ["r²SCAN+SOC single point with band energies (12 atoms, 72 k-points, with a search for the band edges over many further k-points): 43 s on 16 vCPUs (AMD EPYC)."]}}